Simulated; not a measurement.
{"formula": "VNi9Sb2", "space_group": "P4/mmm", "property": "plasma frequency and Fermi velocity", "method": {"name": "r²SCAN", "program": "The DFT code and BoltzTraP2 26.3.1", "known_error": "In our tests on 28 metals, its plasma frequencies missed the measured ones by 13% in the median and were mostly too high, most of all in the magnets Fe and FeSn, at 1.7 and 2.6 times the measured."}, "notes": ["BoltzTraP2 interpolated the bands from 1197 irreducible k-points. The sums over the Fermi surface are at 300 K, without spin–orbit coupling. The plasma frequency is Drude's, unscreened. All electrons are taken to have one mean free path λ, which isn't calculated. Correlations that make electrons heavier are left out.", "These are the figures of the magnetic order that is given, and can change much with that order."], "caution": "The crystal's structure or ground state is in some doubt; see the notes after the results.", "structure": {"cell": {"a": 3.641, "c": 10.899}, "sites": [["V", "1a", 0, 0, 0], ["Ni", "1c", 0.5, 0.5, 0], ["Ni", "2e", 0, 0.5, 0.5], ["Ni", "2h", 0.5, 0.5, 0.3264], ["Ni", "4i", 0, 0.5, 0.1516], ["Sb", "2g", 0, 0, 0.3282]], "relaxed_in": "r²SCAN", "starting_structure": "a calculated one from the Alexandria database"}, "values": {"plasma_frequency_eV": 2.19, "rms_fermi_velocity_1e5_m_per_s": 2.08, "resistivity_times_mean_free_path_1e-16_ohm_m2": 24.5, "lowest_plasma_frequency_eV": 1.41, "highest_plasma_frequency_eV": 2.49, "resistivity_times_mean_free_path_along_best_axis_1e-16_ohm_m2": 19.4, "resistivity_times_mean_free_path_along_worst_axis_1e-16_ohm_m2": 51.5}, "ground_state": {"method": "r²SCAN", "program": "dft", "energy_above_hull_meV_per_atom": 41, "magnetic_order": "antiferromagnetic", "kind_of_order_is_decided_in_this_method": false}, "notes_on_the_results": {"notes": ["The plasma frequency is 2.49 eV in the ab plane and 1.41 along c, with a root mean square of 2.19. On their own k-mesh, these sums have 0.51 states per eV and atom at the Fermi level.", "The resistivity times λ is 19.4 × 10⁻¹⁶ Ω m² in the ab plane and 51.5 along c, with a harmonic mean of 24.5.", "The remaining notes are on the crystal's structure and ground state.", "The magnetic order is undecided, since the lowest states are too close to rank with confidence. DFT often gives a metal weak moments that the real one lacks, so this one's may not be real."]}, "run_times": {"this_property": ["r²SCAN single point with band energies, 20 runs (24 atoms, 392 k-points, spin-polarised): from 75 s (bands at 84 k-points) to 3.9 min (bands at 200 k-points) on 16 vCPUs (Intel Xeon), summing to 55 min.", "BoltzTraP2, band interpolation and Boltzmann transport, 5 runs (24 atoms, 36 bands): from 6 s (45 irreducible k-points) to 23 s (1,197 irreducible k-points) on 4 vCPUs, summing to 51 s.", "Together these used 15 vCPU-hours."]}}